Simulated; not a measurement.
{"formula": "RuAsO4", "space_group": "I4_1md", "property": "electronic permittivity and Born charges", "method": {"name": "HSE06 perturbation theory, with the ions held, on the structure from r²SCAN, in its magnetic order", "program": "dft", "known_error": "In our tests of HSE06 on 15 magnetic insulators, beside four in which it gave no value or didn't finish, the electronic permittivity was typically 6% from the measured one, and no crystal's mean error was much over 10%, except in two compounds of Eu, whose values were 20 and 51% too high, but no tested crystal had a moment on a 4d or 5d metal."}, "notes": ["HSE06, or a U, can also open a gap in a crystal that is really a metal, and an insulator's response then doesn't apply to it.", "The indices and the reflectance, at normal incidence, hold well below the gap and above the vibrations, and the polarisability is by Clausius and Mossotti's relation. A single permittivity is a mean over directions, and the single index and the reflectance follow from the mean electronic permittivity. The principal indices are listed lowest first, and the birefringence is their spread.", "Tensors have x along a and y in the plane of a and b, and a Born tensor is that of the atom at its site's listed position, with a row for each direction of the field. An element's sites are numbered in the structure's order.", "The structure's stability wasn't tested in HSE06.", "The remaining notes are on the crystal's structure and ground state.", "Without a U, r²SCAN can turn an insulating oxide or halide with moments into a metal.", "r²SCAN can give a metal moments that are too large, or that the real one lacks, and can choose the wrong order."], "caution": "Some of these results are doubtful; see the notes after them.", "values": {"electronic_permittivity": 7.29, "refractive_index": 2.7, "principal_refractive_indices": [2.617, 2.617, 2.859], "birefringence": 0.242, "reflectance_below_the_gap": 0.211, "electronic_polarisability_Å3_per_formula_unit": 9.8, "electronic_permittivity_tensor": [[6.85, 0, 0], [0, 6.85, 0], [0, 0, 8.17]], "born_charges_e": [{"site": "Ru", "mean": 2.23, "tensor": [[3.7, 0, 0], [0, 1.36, 0], [0, 0, 1.63]]}, {"site": "As", "mean": 5.06, "tensor": [[6.16, 0, 0], [0, 4.35, 0], [0, 0, 4.67]]}, {"site": "O1", "mean": -2.11, "tensor": [[-1.09, 0, 0], [0, -3.07, -0.33], [0, 0.13, -2.17]]}, {"site": "O2", "mean": -1.54, "tensor": [[-0.8, 0, 0], [0, -2.84, -0.26], [0, -0.44, -0.97]]}]}, "structure": {"cell": {"a": 6.345, "c": 6.021}, "sites": [["Ru", "4a", 0, 0, 0], ["As", "4a", 0, 0, 0.4878], ["O", "8b", 0, 0.1921, 0.7235], ["O", "8b", 0, 0.191, 0.2558]], "relaxed_in": "r²SCAN", "starting_structure": "a calculated one from the Alexandria database"}, "ground_state": {"method": "r²SCAN", "program": "dft", "energy_above_hull_meV_per_atom": 40, "magnetic_order": "antiferromagnetic"}, "notes_on_the_results": {"notes": ["The crystal has no gap in r²SCAN, and a separate run found one of 0.78 eV in HSE06.", "Where the gap without exact exchange is narrow or closed, as it is here, HSE06's electronic permittivity can be far off.", "The remaining notes are on the crystal's structure and ground state.", "The ground state leaves out spin–orbit coupling, which is strong on Ru, and can change or remove the moments, and with them the order and any gap."]}, "run_times": {"this_property": ["HSE06 single point (12 atoms, 4×4×4 k-mesh, spin-polarised): 32 s on 16 vCPUs (Intel Xeon).", "HSE06 DFPT permittivity and Born charges with their ground state (12 atoms, 4×4×4 k-mesh, further k-points of its own for the field's response, spin-polarised): 6.8 min on 16 vCPUs (Intel Xeon).", "Together these used 2.0 vCPU-hours."]}}